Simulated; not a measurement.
{"formula": "La4Mg", "space_group": "R-3m", "property": "relaxed structure and formation energy", "method": {"name": "r²SCAN", "program": "dft", "known_error": "On alloys and other crystals with few anions or none in our tests, it missed measured formation enthalpies by 0.05 eV per atom and volumes by 1.5% on average. Its competing phases and elements may have used any of our builds. Put on one zero, their energies agreed within 0.13 meV per atom in nine of ten, but about one magnetic run in fifty ended in another state."}, "notes": ["A learned potential took the relaxation's first steps, and DFT finished it. No distortion of lower symmetry was looked for, except any that an order of spins or orbitals brings, so the crystal may be unstable against one.", "The hull is built from a list of measured and predicted phases of these elements, in the same method. Most of those were relaxed by a learned potential and then loosely by DFT, which in a few left the potential's cell as it was.", "The states at the Fermi level are averaged over about 0.1 eV.", "A label such as La1 counts that element's sites, in the structure's order.", "The formation energy is relative to double hcp La and hcp Mg."], "values": {"formation_energy_eV_per_atom": -0.009, "energy_above_hull_meV_per_atom": 56, "cohesive_energy_eV_per_atom": 3.5, "band_gap_eV": 0.0, "states_at_fermi_level_per_eV_per_atom": 1.48, "unenhanced_sommerfeld_coefficient_mJ_per_K2_per_mol_of_atoms": 3.49, "density_g_per_cm3": 5.49, "volume_Å3_per_atom": 35.09, "magnetic_order": "none", "dimensions_of_bonding": 3, "is_polar": false, "nearest_neighbours_Å": {"La–Mg": 3.34}, "neighbours": {"La1": "1 Mg at 3.34 Å and 10 La at 3.39 to 4.01 Å", "La2": "3 Mg at 3.51 Å and 11 La (3 at 3.71, 2 at 3.85 and 6 at 4.01 Å)", "Mg": "8 La (2 at 3.34 and 6 at 3.51 Å) [cube]"}, "lowest_mixture_of_other_formulas": [{"formula": "La2Mg", "space_group": "I4/mmm", "share_of_atoms": 0.6, "formation_energy_eV_per_atom": -0.085, "structure_is_by_analogy": true}, {"formula": "La", "share_of_atoms": 0.4}], "energy_above_that_mixture_meV_per_atom": 42}, "structure": {"cell": {"a": 5.773, "c": 18.236}, "sites": [["La", "6c", 0, 0, 0.1832], ["La", "6c", 0, 0, 0.3945], ["Mg", "3a", 0, 0, 0]], "relaxed_in": "r²SCAN", "before_relaxation": {"source": "a calculated one from the Alexandria database", "space_group": "R-3m", "cell": {"a": 5.772, "c": 18.012}, "sites": [["La", "6c", 0, 0, 0.1849], ["La", "6c", 0, 0, 0.3943], ["Mg", "3a", 0, 0, 0]]}}, "notes_on_the_results": {"notes": ["The crystal lies 56 meV per atom above another structure of this formula, one from the Materials Project in space group I4/mmm. That structure has a formation energy of −0.065 eV per atom and 35.9 Å³ per atom, and is listed with 5 atoms in its primitive cell. On its own mesh of k-points, that structure's gap is zero in r²SCAN.", "No lower state came from starting with parallel or opposed spins."]}, "run_times": {"relaxation_and_ground_state": ["The learned potential PET-MAD, first guess at the structure, which DFT may not use (5 atoms): 14 s on 4 vCPUs (AMD EPYC).", "r²SCAN single point, 13 runs: from 6 s (5 atoms, 200 k-points, light settings) to 39 s (10 atoms, 100 k-points, spin-polarised, light settings) on 4 vCPUs (Intel Xeon), summing to 4.0 min.", "r²SCAN single point, 2 runs (10 atoms, 100 k-points, spin-polarised, light settings): 9 to 16 s each on 16 vCPUs (Intel Xeon).", "r²SCAN relaxation, 3 runs (5 atoms): from 14 s (245 k-points, spin-polarised, 5 steps) to 16 s (675 k-points, 6 steps) on 16 vCPUs (Intel Xeon), summing to 45 s.", "r²SCAN relaxation (5 atoms, 245 k-points, 5 steps): 21 s on 4 vCPUs (Intel Xeon).", "r²SCAN single point with band energies (5 atoms, 245 k-points, bands at 165 k-points): 28 s on 4 vCPUs (Intel Xeon).", "Together these used 39 vCPU-minutes."]}}